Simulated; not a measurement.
{"formula": "Ca3Ti2O7", "space_group": "Cmcm", "property": "orbital make-up of the electronic states", "method": {"name": "r²SCAN, with Löwdin's projections of the states", "program": "our DFT code", "known_error": "In our tests on 61 crystals, our DFT code and VASP agreed within 0.05 eV on a centre and 1 point on a share nine times in ten, but another choice of orbitals often changes a share by 10 to 60% of itself, and typically moves a centre by 0.1 eV, or by 0.3 for an early metal's d and 0.7 for a metal's p."}, "notes": ["Our DFT code projects the states on free atoms' orbitals, made orthogonal by Löwdin's method, and our own script averages over energy, so counts and shares are approximate.", "A shell's centre is the mean energy of the middle 80% of its filled states, over all its element's atoms, and its marks are the means around their 10% and 90% points. Its count includes its share of the bonds, so a formally empty shell has one too.", "What a shell has below the lowest energy that is counted, as in the 2s bands of N, O and F, is left out, so its count can be short.", "Energies are from the valence-band top, and states are counted down to −12 eV. A shell may have gaps between its marks, so its centre is a mean and needn't be a level. Weight in a distant band can pull a mark far out, and the centre too.", "The shares of the highest filled and the lowest empty state are means over any states that are degenerate with them. Those within 0.3 eV can differ, since a flatter band nearby can outweigh that state.", "The rest of the states lies in shells that aren't named, such as most elements' outer s, or in no orbital, as between the atoms. Most metals' empty p shells aren't projected on, so their neighbours' counts and shares take in part of that weight.", "The empty d shell of Ca is projected on for the shares, and not for the counts.", "The d shell of Ca is wide enough to take in part of the neighbours' states, so its weight in the filled states can be too high.", "The remaining notes are on the crystal's structure and ground state.", "The gap in r²SCAN is typically 20 to 30% too narrow, by our tests."], "values": {"filled_shells": {"Ti 3d": {"electrons_per_atom": 2.0, "centre_eV": -3.08, "lower_mark_eV": -4.1, "upper_mark_eV": -1.4}, "O 2p": {"electrons_per_atom": 5.1, "centre_eV": -1.89, "lower_mark_eV": -3.8, "upper_mark_eV": -0.3}}, "shares_within_0.3_eV_of_the_valence_band_top_percent": {"O 2p": 95, "Ca 3d": 3, "Ti 3d": 1, "the rest": 2}, "shares_within_0.3_eV_of_the_conduction_band_bottom_percent": {"Ti 3d": 92, "O 2p": 4, "Ca 3d": 3, "the rest": 1}, "shares_of_the_highest_filled_state_percent": {"O 2p": 96, "Ca 3d": 2, "the rest": 1}, "shares_of_the_lowest_empty_state_percent": {"Ti 3d": 94, "Ca 3d": 4, "O 2p": 2, "the rest": 1}}, "structure": {"cell": {"a": 19.218, "b": 5.489, "c": 5.41}, "sites": [["Ca", "4c", 0, 0.2415, 0.25], ["Ca", "8g", 0.1864, 0.2354, 0.25], ["Ti", "8g", 0.1002, 0.7469, 0.25], ["O", "4c", 0, 0.6717, 0.25], ["O", "8e", 0.0839, 0, 0], ["O", "8e", 0.3858, 0, 0], ["O", "8g", 0.1986, 0.8175, 0.25]], "relaxed_in": "r²SCAN", "starting_structure": "a calculated one from the Open Quantum Materials Database"}, "ground_state": {"method": "r²SCAN", "program": "our DFT code", "energy_above_hull_meV_per_atom": 20, "magnetic_order": "none"}, "notes_on_the_results": {"notes": ["The remaining notes are on the crystal's structure and ground state.", "Another structure of this formula, one from the Materials Project in space group Cmc2_1, lies 9 meV per atom below the crystal."]}, "run_times": {"this_property": ["Our DFT code, r²SCAN single point with density of states, 2 runs (24 atoms, 5×5×5 k-mesh, 1,210-point k-mesh for the density of states): 44 to 47 s each on 16 vCPUs (AMD EPYC).", "Of these, the runs added for the analysis of the shells (methods run: r²SCAN) used 13 vCPU-minutes.", "Of these, the runs added for the analysis of the band edges (methods run: r²SCAN) used 12 vCPU-minutes.", "A calculation may also rest on runs that weren't added for it."]}}